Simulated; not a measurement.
{"formula": "AcRuO4Cl", "space_group": "C2/m", "property": "Mössbauer parameters", "of": {"nucleus": "99Ru"}, "method": {"name": "r²SCAN", "program": "dft", "known_error": "In our tests its isomer shifts missed 11 measured ones by 0.06 mm/s on average, of a range of 1.9."}, "notes": ["The parameters are for atoms at rest. Velocities are for the γ ray of 89.4 keV. The coupling is eQVzz, for the excited level's tabulated quadrupole moment Q of +231 mb (Stone, IAEA, INDC(NDS)-0833, 2021).", "The hyperfine field rests on the calculated magnetic order, leaves out its orbital and dipolar parts, which can be as large, and isn't given as a value. In our tests on two oxides, with parallel spins, it was 0.9 and 2.9 times the measured one.", "The isomer shift is against Ru metal, from the density at the nucleus by a straight line that is fitted to the measured shifts of 11 sites. Four of those are complex ions, which we calculated in salts of our own choice. We haven't compared this nucleus's calculated couplings with measured ones.", "The gradients are those of the magnetic state, whose order, uneven filling of the orbitals or slight distortion can give a site a gradient or an asymmetry that the structure's symmetry forbids.", "The gradient at Ru depends on how its open d shell is filled, which spin–orbit coupling, left out here, can change. In our tests on four salts of Fe with nearly degenerate d orbitals, the splittings were mostly 1.6 to 3 times too large.", "The remaining notes are on the crystal's structure and ground state.", "The magnetic orders were compared without spin–orbit coupling, which is strong on Ru, and can change which is lowest.", "r²SCAN can choose the wrong magnetic order, or give one to a crystal that really has none."], "caution": "The crystal's structure or ground state is in some doubt; see the notes after the results.", "values": {"sites": {"Ru": {"isomer_shift_mm_per_s": 0.43, "quadrupole_coupling_mm_per_s": 0.13, "Vzz_1e21_V_per_m2": 1.62, "asymmetry": 0.52, "Vzz_axis": "at 31° to its shortest bond (to O)", "contact_hyperfine_field_T": null}}}, "structure": {"cell": {"a": 10.782, "b": 7.66, "c": 7.194, "beta": 103.85}, "sites": [["Ac", "4i", 0.2227, 0, 0.125], ["Ru", "4i", 0.3659, 0, 0.7302], ["Cl", "4i", 0.022, 0, 0.7629], ["O", "4i", 0.2835, 0, 0.4913], ["O", "4i", 0.4696, 0, 0.2383], ["O", "8j", 0.1857, 0.3276, 0.1349]], "relaxed_in": "r²SCAN", "starting_structure": "a calculated one from the Alexandria database"}, "ground_state": {"method": "r²SCAN", "program": "dft", "energy_above_hull_meV_per_atom": 49, "magnetic_order": "antiferromagnetic"}, "notes_on_the_results": {"notes": ["At Ru the calculation gives a contact hyperfine field of size 24.8 T.", "By Löwdin's projections, Ru's d orbitals hold 5.92 electrons, and dxy + dx²−y² − (dxz + dyz)/2 − dz² is +0.13, with z along the axis of Vzz. These counts move charge from anions to cations, so they compare only between sites with like neighbours, and to about 0.03 electron. A positive imbalance makes Vzz more positive, but uneven p orbitals, which aren't counted, often outweigh it.", "The remaining notes are on the crystal's structure and ground state.", "Without a U, the gap in r²SCAN of a compound with moments on an open d shell can be several times too narrow."]}, "run_times": {"this_property": ["r²SCAN single point with electric field gradients (28 atoms, 72 k-points, spin-polarised): 49 s on 16 vCPUs (Intel Xeon).", "r²SCAN single point (28 atoms, 72 k-points, spin-polarised): 59 s on 16 vCPUs (Intel Xeon).", "Together these used 29 vCPU-minutes."]}}